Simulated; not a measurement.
{"formula": "UH12C8O6", "space_group": "P-1", "property": "surface energy and band edges", "of": {"face": "(1 1 1)", "termination": "O (out of CO), with H at 0.91 Å, C at 1.16 Å, O at 1.44 Å, H at 1.64 Å, HCO at 1.79 Å, C (out of CO) at 2.19 Å and H at 2.40 Å beneath it as cut"}, "method": {"name": "r²SCAN+rVV10 on a slab, with HSE06 for the band edges that are marked so", "program": "dft", "known_error": "In our tests on ten faces, ionisation energies were on average 0.4 eV off in HSE06 and 0.8 in r²SCAN, and up to 1.1 and 1.7 too low (MgO), and seven faces' affinities 0.3 and 0.4 eV off on average, and up to 0.9 and 1.2; the surface energy is untested."}, "notes": ["The band edges are the crystal's own, and leave out the face's states in the gap.", "Layers, chains or molecules can stay where the learned potential left them, with forces under the limit, so the outer atoms' moves are unsure.", "The cut isn't flat, but goes round some atoms.", "The cut breaks 5.9 U–O (2.43 to 2.58 Å) bonds per nm², for the two new faces together.", "The slab is bare and stoichiometric. A learned potential (PET-OMat) chose its cut and starting positions, from which r²SCAN+rVV10 relaxed it, with its middle held. A reconstruction may have been missed.", "The remaining notes are on the crystal's structure and ground state.", "The gap in r²SCAN+rVV10 is typically 20 to 30% too narrow, by our tests.", "With spin–orbit coupling a gap in r²SCAN+rVV10 is usually too narrow, so it needn't be nearer the real one than the gap without."], "caution": "Some of these results are doubtful; see the notes after them.", "values": {"surface_energy_J_per_m2": null, "ionisation_energy_eV": 8.67, "electron_affinity_eV": 5.95, "ionisation_energy_hse06_eV": 9.58, "electron_affinity_hse06_eV": 5.12, "gap_at_face_eV": 1.09, "filled_surface_states_above_valence_top_eV": 1.63, "tensile_surface_stress_averaged_over_directions_N_per_m": 0.5, "outer_atoms_move_out_from_slab_middle_A": {"O": 0.08}}, "structure": {"cell": {"a": 4.365, "b": 5.372, "c": 10.487, "alpha": 80.05, "beta": 80.95, "gamma": 85.37}, "sites": [["U", "1a", 0, 0, 0], ["H", "2i", 0.1954, 0.7815, 0.6845], ["H", "2i", 0.2144, 0.5681, 0.3398], ["H", "2i", 0.213, 0.1805, 0.5163], ["H", "2i", 0.2975, 0.5913, 0.5626], ["H", "2i", 0.3056, -0.0017, 0.3908], ["H", "2i", 0.3145, 0.3812, 0.2198], ["C", "2i", 0.3932, 0.6966, 0.6264], ["C", "2i", 0.4092, 0.096, 0.456], ["C", "2i", 0.416, 0.4822, 0.2838], ["C", "2i", 0.4157, 0.3063, 0.8027], ["O", "2i", 0.0502, 0.738, 0.9161], ["O", "2i", 0.149, 0.2553, 0.7877], ["O", "2i", 0.4654, 0.8295, 0.1016]], "relaxed_in": "r²SCAN+rVV10", "starting_structure": "a measured one from the Crystallography Open Database", "slab": {"atoms": 135, "thickness_A": 17.5, "surface_cell": {"a": 6.64, "b": 10.71, "gamma": 73.9}}}, "ground_state": {"method": "r²SCAN+rVV10", "program": "dft", "energy_above_hull_meV_per_atom": 107, "magnetic_order": "none"}, "notes_on_the_results": {"notes": ["Relaxed in a learned potential, the crystal would itself distort in this face's cell. That may have lowered the surface energy by up to 0.08 J/m², so it isn't given as a value. The slab's free planes may have distorted too, so its other values are less sure.", "The band edges in HSE06 rest on its gap for the crystal, of 4.46 eV. Spin–orbit coupling, which is left out, may narrow this gap, as it does those of UO₃'s forms by 0.4 to 1.0 eV (Wei et al., 2025). Without it, HSE06's gaps for four of those are 0.3 to 1.3 eV wider than the measured ones. A uranyl group also absorbs light from about 2.5 eV (Skrodzki et al., 2018, Sci. Rep. 8, 11629), by an excitation within the group, which a band gap leaves out.", "The values leave out spin–orbit coupling, which takes the crystal's gap from 2.72 to 2.41 eV, and can move both band edges.", "The remaining notes are on the crystal's structure and ground state.", "Its volume ends 6% smaller than in the measured structure from which it began. The calculation leaves out thermal and zero-point expansion."]}, "run_times": {"this_property": ["The learned potential PET-OMat, first guess at the structure, which DFT may not use (27 atoms): 12 s on 4 vCPUs (AMD EPYC).", "The learned potential PET-OMat, screening and relaxations of candidate slabs, 5 runs: from 3.9 min (at most 128 atoms, 1 face) to 26 min (at most 128 atoms, 15 faces) on 16 vCPUs, summing to 51 min.", "r²SCAN+rVV10 relaxation in a fixed cell, 7 runs (cell with vacuum): from 28 s (108 atoms, 9 k-points, 7 steps) to 2.4 min (108 atoms, 36 k-points, 6 steps) on 16 vCPUs, summing to 9.6 min.", "r²SCAN+rVV10 single point, 12 runs: from 9 s (27 atoms, 56 k-points) to 1.9 min (108 atoms, 65 k-points, cell with vacuum) on 16 vCPUs, summing to 8.8 min.", "r²SCAN+rVV10 single point with band energies, 4 runs: from 5 s (27 atoms, 32 k-points, bands at 1 k-point) to 84 s (108 atoms, 12 k-points, bands at 20 k-points, cell with vacuum) on 16 vCPUs, summing to 2.3 min.", "HSE06 single point with band energies (27 atoms, 50 k-points, bands at 6 k-points): 2.5 min on 16 vCPUs (AMD EPYC).", "HSE06 single point, 3 runs (cell with vacuum): from 7.8 min (54 atoms, 4 k-points) to 27 min (81 atoms, 10 k-points) on 16 vCPUs, summing to 60 min.", "Together these used 36 vCPU-hours.", "These runs were for 3 cuts of its faces together."]}}